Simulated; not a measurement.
{"title": "First ligand exchange, on hydroxylated monoclinic HfO₂(-111), with 2.3 terminal OH and 2.3 bridging OH per nm²: AlBr₃ monomer binds at O–H and loses Br as HBr", "sort": "first ligand exchange", "process": "Steps of this sort occur in a precursor's half-cycle of atomic layer deposition. These molecules and this surface are one of many combinations that were calculated for comparison, and need not be a working process.", "equation": "O–H* + AlBr₃ → O–AlBr₂* + HBr", "notation": "A star marks what is bound to the surface. AlBr₃ arrives as a monomer. Such compounds can form dimers or chains, and the energies leave out what it takes to part those.", "surface": "hydroxylated monoclinic HfO₂(-111), with 2.3 terminal OH and 2.3 bridging OH per nm²", "molecules": ["AlBr₃, aluminium tribromide", "HBr, hydrogen bromide"], "series": [{"series": "on several surfaces: AlBr₃ monomer binds at X–H and loses Br as HBr", "what_changes": "the surface", "here": "hydroxylated monoclinic HfO₂(-111), with 2.3 terminal OH and 2.3 bridging OH per nm²"}, {"series": "on hydroxylated monoclinic HfO₂(-111), with 2.3 terminal OH and 2.3 bridging OH per nm²: MBr₃ binds at O–H and loses Br as HBr", "what_changes": "the central atom M", "here": "Al (monomer)"}, {"series": "on hydroxylated monoclinic HfO₂(-111), with 2.3 terminal OH and 2.3 bridging OH per nm²: AlL₃ binds at O–H and loses L as HL", "what_changes": "the ligand L", "here": "Br (monomer)"}], "method": {"slab": "The slab was cut from the bulk crystal, with 3 trilayers, of which the lowest is held. Water was split on it, at places that were sought with the learned potential PET-MAD and ranked in r²SCAN+rVV10. Its back has the same ending, which is held too. The cell has r²SCAN+rVV10's own lattice constants. A terminal OH can lean over to bridge two Hf at almost no change of energy, so an adsorbate can move it. On the like face of ZrO₂ every OH is bridging. For this record DFT relaxed all but the 45 held atoms of the slab's 126 (Hf₃₆H₁₂O₇₈), in a periodic cell of 11.87 by 12.09 Å at 114° (1.31 nm²) that is 27.5 Å high. Any DFT that went into making the slab beforehand, as for its lattice constants, was done in our DFT code, another plane-wave PAW code.", "dft": "Plane-wave PAW DFT in VASP 6.6.1, with a cutoff of 500 eV, the Γ point alone, Gaussian smearing of 0.01 eV and a dipole correction. Each gas is one molecule in a box, at the same cutoff. The PAW datasets are VASP's Al, Br_GW, H_GW, Hf_sv_GW and O_GW_new, whose projectors are applied in real space on slabs. Structures were converged on r²SCAN+rVV10's own forces, to 0.03 eV/Å unless a doubt says otherwise, by our optimiser, in which a learned potential only chooses the next point. Each energy is then a single point from a fresh start, with its total moment held at a whole number. Where a closed shell on a slab had orbitals that polarise easily, or a narrow gap, a start with opposed moments was tried too, and a triplet if that won, if the gap was narrow or, in r²SCAN+rVV10, if one atom had filled and empty levels close together. A molecule with a small gap was tried at other total moments. Other methods began from r²SCAN+rVV10's moments, and on a slab kept an open shell's total. The lowest state is given, and that search can miss a lower one. The values in HSE06-D3(BJ), rev-vdW-DF2 and RPBE are such single points on r²SCAN+rVV10's structures, and not those methods' own minima or saddles. RPBE has no dispersion term, so can put a state that dispersion binds, as it does a large adsorbed molecule, far too high. Short launches in RPBE start each run, seed its spins, and print the charges of r²SCAN+rVV10's orbitals, which they then hold still. Their energies and forces, of which VASP can warn, aren't used.", "search": "Paths were searched with the potential PET-MAD (PET-MAD-S 1.6, learned from r²SCAN without spin), with D3(BJ) added. From 26 choices of reacting atoms it relaxed 235 poses with the bonds half made, tried to climb from 38 of them to saddles, and drove the bonds from 20 other starts, and found 18 paths, repeats included. The choices were of these sorts: at an OH bonded to one Hf, with that group's own hydrogen; at an OH bonded to two Hf, with that group's own hydrogen; at an OH bonded to two Hf, with the proton of a neighbour, an OH bonded to one Hf; at an OH bonded to one Hf, with the proton of a neighbour, an OH bonded to two Hf; at an O atom bonded to three Hf, with the proton of a neighbour, an OH bonded to two Hf; at an O atom bonded to three Hf, with the proton of a neighbour, an OH bonded to one Hf; at an OH bonded to one Hf, with that group's own hydrogen, from a start that also touches an O atom bonded to three Hf; at an OH bonded to two Hf, with that group's own hydrogen, from a start that also touches an OH bonded to one Hf; and 2 more. A second learned potential made 169 further searches for saddles and relaxed 200 poses of the adsorbed gas. 5 of the lowest paths were then tried in DFT. The record gives one that runs downhill from the gas if there is one, and otherwise the lowest, preferring those without side reactions. Each saddle has a negative curvature in DFT, and was followed down on both sides. A lower path, or another reaction altogether, may exist. Any barrier between the gas and the path's start wasn't searched for in DFT.", "zero_point_terms": "They are harmonic, from the vibrations of 10 atoms at and around the reacting bonds, with all the others held. Each is for r²SCAN+rVV10's own states, and needn't suit a method whose value is between others. DFT's are from central differences of 0.03 Å, which soften the turning of an X–H, so that a free H₂'s or HF's reads up to about 200i cm⁻¹. "}, "known_errors": ["This sort of step missed our check against measurements. Against 4 measured apparent activation energies, of silanes with silica's OH and of water with Al–CH₃, with zero-point terms added, r²SCAN+rVV10 was off by 0.27 eV on average (31% of their mean size), and too low in 2. On the same structures the error was 0.26 eV (30%) in HSE06-D3(BJ), 0.28 eV (33%) in rev-vdW-DF2, 0.48 eV (56%) in RPBE. Of 5 differences over 0.3 eV between those cases, r²SCAN+rVV10 had the right sign in 3, and was off by 0.45 eV (55%) on average. One reference was measured in supercritical CO₂, and one is our slope through two measured rates. No barrier of a metal precursor, or on a nitride, was checked. As a rough test of energies, one molecule's ligand exchanges in r²SCAN+rVV10 released this share of a whole cycle's measured heat, which includes the film's condensation: 72% for Al₂O₃. These checks, and any counts of repeated searches, are from calculations in our DFT code, another code. On our DFT code's structures for 81 cases, VASP's barriers and energies differed from that code's by a mean 0.016 eV in r²SCAN+rVV10 (1.4% of their mean size), by 0.009 eV or less in HSE06-D3(BJ) and RPBE (under 1%), and by 0.031 eV in rev-vdW-DF2 (3%). In the 38 quickest of 64 cases that were repeated whole, r²SCAN+rVV10's values differed by a median 0.013 eV (1%). But three of those searches ended with another path or site, and had values up to fourfold, or 1.5 eV, apart.", "In 97 random steps of this kind, searched with one potential, a second search with twice the tries found a path more than 0.1 eV lower, or one with no barrier, in 16, where barriers averaged 0.9 eV. Three slower ones hadn't ended, and neither search can find a mechanism that wasn't among its routes.", "In our DFT code, a finer k-mesh moved barriers and reaction energies by under 0.01 eV on average (under 1%), and by 0.17 eV at most.", "Energies are electronic ones, extrapolated to no smearing, with no zero-point, thermal or entropy terms and no spin–orbit coupling. They hold for this slab and coverage, and the slab's size wasn't varied for this case."], "doubts": ["Some of these results are doubtful; see the notes after them."], "reacting_bonds": {"site_and_mechanism": "at an OH bonded to one Hf, with that group's own hydrogen, from a start that also touches an O atom bonded to three Hf", "bonds_to_form": ["H124–Br129", "Al127–O121"], "bonds_to_break": ["O121–H124"], "pairs_that_the_search_drew_together": ["Al127–O109"], "bonds_free_to_break_or_stay": ["Al127–Br129"]}, "outcome": "One saddle was found on the path. After that the atoms had to be dragged into the product's bonding, and fell out of it when they were let go, so the path's end is no minimum. The path's largest rise is from intermediate 1 to the products apart.", "values": [{"quantity": "barrier, for a part of the step, with further reactions", "definition": "The energy of the saddle less that of the path's start. It isn't that of the equation as written, since other bonds have changed too (in the path's start, O103–Al127, Hf107–Br128 and O116–Al127 formed, and Al127–Br128 parted).", "eV": null, "withheld_because": ["The path's saddle is only that of the adsorbed AlBr₃'s move to another pair of O atoms, so it isn't this step's."]}, {"quantity": "saddle's energy from the gas, for a part of the step", "definition": "The energy of the saddle less that of the reactants apart. It's negative where the saddle lies below the gas's level.", "eV": null, "withheld_because": ["The path's saddle is only that of the adsorbed AlBr₃'s move to another pair of O atoms, so it isn't this step's."]}, {"quantity": "largest rise", "definition": "Each method's own largest rise from one state to a later one, between the reactants and the products, among the states that it calculated. In r²SCAN+rVV10 it's from intermediate 1 to the products apart.", "eV": {"r²SCAN+rVV10": 1.25, "HSE06-D3(BJ)": 1.33, "rev-vdW-DF2": 1.13, "RPBE": 0.7}, "agreement": "The slab's 3 methods with dispersion span 0.20 eV, or 16% of r²SCAN+rVV10's value.", "zero_point_term_to_add_eV": {"r²SCAN+rVV10": -0.15}}, {"quantity": "adsorption energy", "definition": "The energy of intermediate 1 less that of the reactants apart. It's negative where the gas binds, before it reacts. But that state lies past the path's highest saddle, so it isn't the one in which the gas first binds. Only places near the reacting sites were searched.", "eV": {"r²SCAN+rVV10": -3.32, "HSE06-D3(BJ)": -3.6, "rev-vdW-DF2": -2.91, "RPBE": -1.45}, "agreement": "The slab's 3 methods with dispersion agree on the sign, and span 0.69 eV, or 21% of r²SCAN+rVV10's value. RPBE, without dispersion, has the same sign as r²SCAN+rVV10.", "zero_point_term_to_add_eV": {"r²SCAN+rVV10": 0.05}}, {"quantity": "reaction energy", "definition": "The energy of the products apart less that of the reactants apart. It's negative where the step releases energy. The surface after was relaxed from this path's end, and may not be in its lowest form.", "eV": {"r²SCAN+rVV10": -2.07, "HSE06-D3(BJ)": -2.26, "rev-vdW-DF2": -1.78, "RPBE": -0.75}, "agreement": "The slab's 3 methods with dispersion agree on the sign, and span 0.48 eV, or 23% of r²SCAN+rVV10's value. RPBE, without dispersion, has the same sign as r²SCAN+rVV10.", "zero_point_term_to_add_eV": {"r²SCAN+rVV10": -0.09}}, {"quantity": "reaction energy to the lowest product found", "definition": "The same equation's energy, to the lowest product of a separate search over sites and conformers, which a learned potential proposed and DFT relaxed. No path to that product was calculated. This case's series take this value. Its route or site, before it relaxed: at an OH bonded to two Hf, with the proton of a neighbour, an OH bonded to one Hf. In it O115 is bonded to Al127, Hf92 and Hf108; H118 is bonded to O121; O121 is bonded to H118, Al127 and Hf97; Al127 is bonded to O115, O121, Br130 and Br129.", "eV": {"r²SCAN+rVV10": -2.19, "HSE06-D3(BJ)": -2.33, "rev-vdW-DF2": -1.95, "RPBE": -1.21}, "agreement": "The slab's 3 methods with dispersion agree on the sign, and span 0.38 eV, or 17% of r²SCAN+rVV10's value. RPBE, without dispersion, has the same sign as r²SCAN+rVV10."}], "notes": ["Where two minima follow each other on the path, the saddle between them wasn't located. They can differ in conformation or in bonding.", "No rate is given, since the barrier or the vibrations that were calculated don't support one.", "HSE06-D3(BJ)'s exact exchange is on VASP's coarser grid (PRECFOCK = Fast). "], "states": {"about": "All of these are r²SCAN+rVV10's, unless a key names another method. An atom's number is its place in the cell, and a bonded neighbour is any atom within about 1.3 times the sum of the covalent radii, which at a saddle can be a mere contact. Energies count from the surface before the step, with any arriving gas far away. An imaginary wavenumber is from DFT's curvature along a direction that the optimiser's model gave, so its size is roughly a lower limit. Stiff vibrations are the harmonic ones above 1300 cm⁻¹, of the atoms around the reacting bonds alone. A slab's gap and edges are those of the whole thin slab at its k-points, surface states and underside included, so they aren't the material's own. Where a molecule has no bound empty level, its LUMO is a state of its box. The dipole is the whole cell's, and is positive where its positive end is on top. Bader's charges are from VASP's smooth valence density, in basins that critic2 found, and in tests lay up to 0.23 e from those of our DFT code (about 6% of Si's, and 10% of H's). ", "in_order": [{"state": "the surface before the step", "is": "a minimum", "lengths_Å": {"O121–H124": 0.96}, "stiff_vibrations_per_cm": [3812], "bonded_neighbours_Å": {"O109": "Hf107 2.16, Hf100 2.16, Hf97 2.19", "O121": "H124 0.96, Hf97 2.04", "H124": "O121 0.96"}, "bader_charges_e": {"O109": -1.35, "O121": -1.29, "H124": 0.61}, "gap_eV": {"r²SCAN+rVV10": 4.84, "HSE06-D3(BJ)": 5.93}, "band_edges_from_the_vacuum_eV": {"r²SCAN+rVV10": {"highest_filled": -7.02, "lowest_empty": -2.18}, "HSE06-D3(BJ)": {"highest_filled": -7.75, "lowest_empty": -1.82}}, "dipole_e_Å": 0.01}, {"state": "the arriving gas", "is": "a molecule of AlBr₃", "lengths_Å": {"Al127–Br129": 2.22}, "bonded_neighbours_Å": {"Al127": "Br129 2.22, Br130 2.22, Br128 2.22", "Br129": "Al127 2.22"}, "bader_charges_e": {"Al127": 2.26, "Br129": -0.75}, "homo_lumo_gap_eV": {"r²SCAN+rVV10": 5.56, "HSE06-D3(BJ)": 6.13}}, {"state": "the path's start", "is": "a minimum", "energy_eV": -3.23, "lengths_Å": {"H124–Br129": 2.79, "Al127–O121": 4.49, "O121–H124": 0.97, "Al127–O109": 2.74, "Al127–Br129": 2.39}, "stiff_vibrations_per_cm": [3737], "bonded_neighbours_Å": {"O109": "Hf100 2.09, Hf107 2.18, Hf97 2.18", "O121": "H124 0.97, Hf97 2.01", "H124": "O121 0.97", "Al127": "O116 1.80, O103 1.91, Br130 2.32, Br129 2.39, Br128 2.75", "Br129": "Al127 2.39, Hf100 2.85"}, "bader_charges_e": {"O109": -1.35, "O121": -1.29, "H124": 0.63, "Al127": 2.4, "Br129": -0.73, "sum over the atoms from the gas": 0.18}, "gap_eV": {"r²SCAN+rVV10": 4.22, "HSE06-D3(BJ)": 5.1}, "dipole_e_Å": -0.57, "other_bonds_since_the_reactants": "Hf100–Br129, O103–Al127, Hf107–Br128, O116–Al127 and H119–O122 formed, and O116–H119 and Al127–Br128 parted"}, {"state": "the saddle", "is": "a saddle", "energy_eV": -2.17, "lengths_Å": {"H124–Br129": 2.25, "Al127–O121": 3.14, "O121–H124": 0.97, "Al127–O109": 1.79, "Al127–Br129": 2.31}, "angles_deg": {"O121–H124–Br129": 142, "Al127–Br129–H124": 73, "H124–O121–Al127": 55, "Br129–Al127–O121": 66}, "stiff_vibrations_per_cm": [3646], "bonded_neighbours_Å": {"O109": "Al127 1.79, Hf100 2.20, Hf97 2.42, Hf107 2.56", "O121": "H124 0.97, Hf97 1.97", "H124": "O121 0.97", "Al127": "O109 1.79, Br130 2.27, Br129 2.31, Br128 2.36", "Br129": "Al127 2.31"}, "bader_charges_e": {"O109": -1.52, "O121": -1.35, "H124": 0.66, "Al127": 2.35, "Br129": -0.76}, "gap_eV": {"r²SCAN+rVV10": 4.17, "HSE06-D3(BJ)": 5.05}, "dipole_e_Å": -0.49, "other_bonds_since_the_reactants": "Hf107–Br128 formed"}, {"state": "intermediate 1", "is": "a minimum", "energy_eV": -3.32, "lengths_Å": {"H124–Br129": 2.67, "Al127–O121": 1.83, "O121–H124": 0.97, "Al127–O109": 1.93, "Al127–Br129": 2.38}, "stiff_vibrations_per_cm": [3737], "bonded_neighbours_Å": {"O109": "Al127 1.93, Hf97 2.23, Hf107 2.30, Hf100 2.30", "O121": "H124 0.97, Al127 1.83, Hf97 2.14", "H124": "O121 0.97", "Al127": "O121 1.83, O109 1.93, Br130 2.38, Br129 2.38, Br128 2.39", "Br129": "Al127 2.38"}, "bader_charges_e": {"O109": -1.47, "O121": -1.43, "H124": 0.65, "Al127": 2.4, "Br129": -0.79}, "gap_eV": {"r²SCAN+rVV10": 3.65, "HSE06-D3(BJ)": 4.55}, "dipole_e_Å": -0.75, "other_bonds_since_the_reactants": "Hf100–Br130 and Hf107–Br128 formed"}, {"state": "the path's end", "is": "no minimum, but the point to which the atoms were dragged", "energy_eV": -2.16, "lengths_Å": {"H124–Br129": 1.42, "Al127–O121": 1.72, "O121–H124": 3.39, "Al127–O109": 1.79, "Al127–Br129": 4.42}, "other_bonds_since_the_reactants": "Hf100–Br130 and Hf107–Br128 formed"}, {"state": "the surface after the step", "is": "a minimum", "lengths_Å": {"Al127–O121": 1.72, "Al127–O109": 1.79}, "bonded_neighbours_Å": {"O109": "Al127 1.79, Hf100 2.23, Hf107 2.24, Hf97 2.37", "O121": "Al127 1.72, Hf97 2.01", "Al127": "O121 1.72, O109 1.79, Br130 2.29, Br128 2.32"}, "bader_charges_e": {"O109": -1.5, "O121": -1.44, "Al127": 2.39}, "gap_eV": {"r²SCAN+rVV10": 4.85, "HSE06-D3(BJ)": 5.88}, "band_edges_from_the_vacuum_eV": {"r²SCAN+rVV10": {"highest_filled": -7.31, "lowest_empty": -2.46}, "HSE06-D3(BJ)": {"highest_filled": -7.98, "lowest_empty": -2.09}}, "dipole_e_Å": -0.19, "other_bonds_since_the_reactants": "Hf100–Br130 and Hf107–Br128 formed"}, {"state": "the leaving gas", "is": "a molecule of HBr", "lengths_Å": {"H124–Br129": 1.42}, "stiff_vibrations_per_cm": [2649], "bonded_neighbours_Å": {"H124": "Br129 1.42", "Br129": "H124 1.42"}, "bader_charges_e": {"H124": 0.13, "Br129": -0.13}, "homo_lumo_gap_eV": {"r²SCAN+rVV10": 6.78, "HSE06-D3(BJ)": 7.31}}]}, "structures": {"about": "Positions in Å of the reacting groups and the atoms that hold them, with the vacuum along +z. The slab is periodic in its plane, so two bonded atoms may be printed a cell apart. The minima and saddles are r²SCAN+rVV10's.", "the path's start": "Hf97 -3.60 9.27 14.80; Hf100 -1.20 6.82 14.90; O103 0.92 7.49 15.34; Hf107 -0.63 10.86 15.14; O109 -1.50 8.87 15.23; O116 1.14 9.94 16.03; O121 -3.88 8.66 16.69; H124 -3.14 8.66 17.32; Al127 0.60 8.49 16.94; Br128 -1.03 10.53 17.84; Br129 -1.01 6.92 17.74; Br130 2.38 8.09 18.37", "the saddle": "Hf97 -3.71 9.28 14.83; Hf100 -1.08 6.80 14.82; O103 0.91 7.41 14.91; Hf107 -0.56 10.95 15.14; O109 -1.58 8.70 15.82; O116 1.16 10.07 16.05; O121 -4.28 9.01 16.70; H124 -3.97 9.04 17.61; Al127 -1.29 8.68 17.59; Br128 -1.22 11.01 17.91; Br129 -2.81 7.84 19.11; Br130 0.56 7.46 18.10", "the surface after the step": "Hf97 -3.70 9.30 14.79; Hf100 -1.08 6.80 14.84; O103 0.91 7.43 14.98; Hf107 -0.58 10.92 15.11; O109 -1.47 8.89 15.50; O116 1.14 10.08 16.06; O121 -3.74 8.78 16.73; Al127 -2.08 8.81 17.18; Br128 -1.37 10.86 18.00; Br130 -1.04 6.94 18.00"}, "notes_on_the_results": {"doubts": ["By the path's start, O103–Al127, Hf107–Br128 and O116–Al127 formed, and O116–H119 and Al127–Br128 parted too. The equation doesn't show that, and the energies include it.", "At the saddle none of the step's own bonds is clearly forming or breaking: each is either well beyond a bond's length or little changed by the unstable mode, in which Br130 moves most. So it's either a very loose saddle or that of another motion on the way, such as a group's turning. Values that rest on it are this path's, and a better path may lie lower."]}, "run_times": ["search for the step's paths with the learned potential PET-MAD and D3(BJ) (130 atoms): 8,480 s on 16 vCPUs (AMD EPYC).", "first guesses at the step's saddles with the learned potential PET-MAD and D3(BJ) (130 atoms): 447 s on 16 vCPUs (AMD EPYC).", "searches for saddles and their ends with a learned potential, and not DFT, 3 runs (130 atoms): 35 to 257 s each on one shared H100.", "turning groups about their bonds, with no energies: 3 s on 4 vCPUs (AMD EPYC).", "relaxations with a learned potential, and not DFT, 2 runs (128 to 130 atoms): 38 to 45 s each on one shared H100.", "checks of the proposed structures with the learned potential PET-MAD and D3(BJ), 2 runs (130 atoms): 31 to 337 s each on 8 vCPUs (AMD EPYC, Intel Xeon).", "r²SCAN+rVV10 relaxation in VASP, with the learned potential PET-MAD choosing the steps (126 atoms): 1,140 s on 16 vCPUs (Intel Xeon).", "r²SCAN+rVV10 single point in VASP, after a rough start in RPBE, 14 runs (126 to 130 atoms): 315 to 1,968 s each on 32 vCPUs (AMD EPYC, Intel Xeon).", "r²SCAN+rVV10 relaxation of a molecule in VASP, with the learned potential PET-MAD choosing the steps, 2 runs (2 to 4 atoms): 60 to 121 s each on 8 vCPUs (Intel Xeon).", "r²SCAN+rVV10 single point of a molecule in VASP, after a rough start in RPBE, 2 runs (2 to 4 atoms): 126 to 142 s each on 8 vCPUs (AMD EPYC).", "r²SCAN+rVV10 search for saddles and their ends in VASP, with the learned potential PET-MAD choosing the steps (130 atoms): 19,452 s on 32 vCPUs (Intel Xeon).", "r²SCAN+rVV10 relaxation in VASP, with the learned potential PET-MAD choosing the steps, 9 runs (128 to 130 atoms): 461 to 1,049 s each on 32 vCPUs (AMD EPYC, Intel Xeon).", "search for the lowest product with the learned potential PET-MAD and D3(BJ) (130 atoms): 611 s on 16 vCPUs (AMD EPYC).", "rev-vdW-DF2 single point in VASP, after a rough start in RPBE, 6 runs (126 to 130 atoms): 302 to 922 s each on 16 vCPUs (AMD EPYC, Intel Xeon).", "RPBE single point in VASP, after a rough start in RPBE, 6 runs (126 to 130 atoms): 264 to 919 s each on 16 vCPUs (AMD EPYC, Intel Xeon).", "HSE06-D3(BJ) single point in VASP, after a rough start in RPBE, 6 runs (126 to 130 atoms): 1,259 to 1,868 s each on 32 vCPUs (AMD EPYC, Intel Xeon).", "rev-vdW-DF2 single point of a molecule in VASP, after a rough start in RPBE, 2 runs (2 to 4 atoms): 40 to 58 s each on 8 vCPUs (AMD EPYC).", "RPBE single point of a molecule in VASP, after a rough start in RPBE, 2 runs (2 to 4 atoms): 16 to 32 s each on 8 vCPUs (AMD EPYC).", "HSE06-D3(BJ) single point of a molecule in VASP, after a rough start in RPBE, 2 runs (2 to 4 atoms): 29 to 51 s each on 8 vCPUs (AMD EPYC).", "r²SCAN+rVV10 force constants by finite differences in VASP, 5 runs (126 to 130 atoms): 5,380 to 8,910 s each on 32 vCPUs (AMD EPYC, Intel Xeon).", "r²SCAN+rVV10 force constants by finite differences in VASP, 2 runs (2 to 4 atoms): 387 to 936 s each on 8 vCPUs (AMD EPYC)."]}